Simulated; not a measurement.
{"series": "Core levels after adsorption of butyl compounds, BuX, on hydroxylated monoclinic ZrO₂(-111), with 4.5 bridging OH per nm²", "what_changes": "the head group X", "about": "These values are gathered from the members' own records, and the series may have further members that aren't given here. A pair of members is compared in the methods that have both. The methods disagree on it if two put it in opposite orders, each by more than any stated margin, and it's otherwise too close to tell if one is within that margin. Signs are counted likewise. A percentage is null where the mean size is within the margin. Agreement between methods doesn't show that they're right.", "quantities": [{"quantity": "shift of the named atom's line from the free molecule's, in eV", "methods_and_checks": ["Plane-wave PAW DFT in VASP 6.6.1, as the difference of total energies with and without a core hole, corrected on a surface for the hole's periodic images. Each functional takes the same structure, which r²SCAN+rVV10 in our DFT code relaxed, mostly from a learned potential's proposal. Each element's binding energies are tied to one measured line, so the functionals' agreement on their size shows little, and it's their changes between members that test them. The runs have a frozen core, and on our test molecules r²SCAN's 2p shifts of Al, Si, P and S were on average 6 to 7% larger than all-electron PySCF's, by up to 0.6 eV, and some metals' were off by as large a share or more. A small shift whose initial- and final-state parts nearly cancel can be off by a larger one. A member with unlike atoms of an element gives the sort that its note names. Unless the quantity names an element, that atom can be of another element from one member to the next, as the one that binds comes first. Outside metals each face has its own zero, its vacuum level, so a change of binding energy between faces includes that of their potentials, and spectra wouldn't show it as it stands. Members can differ in their site and coverage, and their own records have the known errors."], "members": [{"member": "BuNH2", "note": "1s of N in BuNH2, bonded to 2 H and C, and to Zr of the surface; counted from free BuNH2's N bonded to 2 H and C; its sort is unchecked against measurements", "r²SCAN": -0.65, "HSE06": -0.62, "PBEsol": -0.68}, {"member": "BuOH", "note": "1s of O in BuOH, bonded to H and C, and to Zr of the surface; counted from free BuOH's O bonded to H and C; its sort is unchecked against measurements", "r²SCAN": -1.51, "HSE06": -1.51, "PBEsol": -1.53}, {"member": "BuSH", "note": "2p3/2 of S in BuSH, bonded to H and C, and to Zr of the surface; counted from free BuSH's S bonded to H and C; its sort is unchecked against measurements", "r²SCAN": -1.48, "HSE06": -1.44, "PBEsol": -1.49}, {"member": "BuPO3H2", "note": "2p3/2 of P in BuPO3H2, bonded to 3 O and C; counted from free BuPO3H2's P bonded to 3 O and C; its own record has a doubt; its sort is unchecked against measurements", "r²SCAN": -0.92, "HSE06": -0.91, "PBEsol": -0.98}], "agreement": {"margin": 0.1, "all methods": {"on_each_member's_sign": {"agree": 4, "disagree": 0}, "on_each_pair's_order": {"agree": 5, "disagree": 0, "too_close_to_tell": 1}}, "HSE06 against r²SCAN": {"on_each_member's_sign": {"agree": 4, "disagree": 0}, "on_each_pair's_order": {"agree": 5, "disagree": 0, "too_close_to_tell": 1}, "mean_difference": 0.02, "mean_absolute_difference_as_percent_of_the_mean_size": 1.8, "mean_absolute_difference_in_changes_between_members_as_percent_of_their_mean_size": 4.5}, "PBEsol against r²SCAN": {"on_each_member's_sign": {"agree": 4, "disagree": 0}, "on_each_pair's_order": {"agree": 5, "disagree": 0, "too_close_to_tell": 1}, "mean_difference": -0.03, "mean_absolute_difference_as_percent_of_the_mean_size": 2.6, "mean_absolute_difference_in_changes_between_members_as_percent_of_their_mean_size": 5.1}}}, {"quantity": "C 1s binding energy from the clean face's vacuum level, in eV", "methods_and_checks": ["Plane-wave PAW DFT in VASP 6.6.1, as the difference of total energies with and without a core hole, corrected on a surface for the hole's periodic images. Each functional takes the same structure, which r²SCAN+rVV10 in our DFT code relaxed, mostly from a learned potential's proposal. Each element's binding energies are tied to one measured line, so the functionals' agreement on their size shows little, and it's their changes between members that test them. The runs have a frozen core, and on our test molecules r²SCAN's 2p shifts of Al, Si, P and S were on average 6 to 7% larger than all-electron PySCF's, by up to 0.6 eV, and some metals' were off by as large a share or more. A small shift whose initial- and final-state parts nearly cancel can be off by a larger one. A member with unlike atoms of an element gives the sort that its note names. Unless the quantity names an element, that atom can be of another element from one member to the next, as the one that binds comes first. Outside metals each face has its own zero, its vacuum level, so a change of binding energy between faces includes that of their potentials, and spectra wouldn't show it as it stands. Members can differ in their site and coverage, and their own records have the known errors."], "members": [{"member": "BuNH2", "note": "1s of C in BuNH2, bonded to 2 H, N and C; its sort is unchecked against measurements", "r²SCAN": 290.53, "HSE06": 290.57, "PBEsol": 290.51}, {"member": "BuOH", "note": "1s of C in BuOH, bonded to 2 H, O and C; its sort is unchecked against measurements", "r²SCAN": 291.11, "HSE06": 291.16, "PBEsol": 291.05}, {"member": "BuSH", "note": "1s of C in BuSH, bonded to 2 H, C and S; its sort is unchecked against measurements", "r²SCAN": 290.11, "HSE06": 290.17, "PBEsol": 290.1}, {"member": "BuPO3H2", "note": "1s of C in BuPO3H2, bonded to 2 H, C and P; its own record has a doubt; its sort is unchecked against measurements", "r²SCAN": 290.23, "HSE06": 290.32, "PBEsol": 290.25}], "agreement": {"margin": 0.1, "all methods": {"on_each_member's_sign": {"agree": 4, "disagree": 0}, "on_each_pair's_order": {"agree": 6, "disagree": 0}}, "HSE06 against r²SCAN": {"on_each_member's_sign": {"agree": 4, "disagree": 0}, "on_each_pair's_order": {"agree": 6, "disagree": 0}, "mean_difference": 0.06, "mean_absolute_difference_as_percent_of_the_mean_size": 0.0, "mean_absolute_difference_in_changes_between_members_as_percent_of_their_mean_size": 4.8}, "PBEsol against r²SCAN": {"on_each_member's_sign": {"agree": 4, "disagree": 0}, "on_each_pair's_order": {"agree": 6, "disagree": 0}, "mean_difference": -0.0175, "mean_absolute_difference_as_percent_of_the_mean_size": 0.0, "mean_absolute_difference_in_changes_between_members_as_percent_of_their_mean_size": 7.6}}}, {"quantity": "shift from the substrate's own line, of a surface atom that the species has changed, in eV", "methods_and_checks": ["Plane-wave PAW DFT in VASP 6.6.1, as the difference of total energies with and without a core hole, corrected on a surface for the hole's periodic images. Each functional takes the same structure, which r²SCAN+rVV10 in our DFT code relaxed, mostly from a learned potential's proposal. Each element's binding energies are tied to one measured line, so the functionals' agreement on their size shows little, and it's their changes between members that test them. The runs have a frozen core, and on our test molecules r²SCAN's 2p shifts of Al, Si, P and S were on average 6 to 7% larger than all-electron PySCF's, by up to 0.6 eV, and some metals' were off by as large a share or more. A small shift whose initial- and final-state parts nearly cancel can be off by a larger one. A member with unlike atoms of an element gives the sort that its note names. Unless the quantity names an element, that atom can be of another element from one member to the next, as the one that binds comes first. Outside metals each face has its own zero, its vacuum level, so a change of binding energy between faces includes that of their potentials, and spectra wouldn't show it as it stands. Members can differ in their site and coverage, and their own records have the known errors."], "members": [{"member": "BuNH2", "note": "3d5/2 of surface Zr bonded to 6 O, and to N of the species; its sort is unchecked against measurements", "r²SCAN": 0.2, "HSE06": 0.22, "PBEsol": 0.18}, {"member": "BuOH", "note": "3d5/2 of surface Zr bonded to 6 O, and to O of the species; its sort is unchecked against measurements", "r²SCAN": 0.04, "HSE06": 0.06, "PBEsol": 0.04}, {"member": "BuSH", "note": "3d5/2 of surface Zr bonded to 6 O, and to S of the species; its sort is unchecked against measurements", "r²SCAN": 0.14, "HSE06": 0.17, "PBEsol": 0.13}, {"member": "BuPO3H2", "note": "3d5/2 of surface Zr bonded to 6 O, and to O of the species; its own record has a doubt; its sort is unchecked against measurements", "r²SCAN": -0.1, "HSE06": -0.1, "PBEsol": -0.1}], "agreement": {"margin": 0.1, "all methods": {"on_each_member's_sign": {"agree": 2, "disagree": 0, "too_close_to_tell": 2}, "on_each_pair's_order": {"agree": 4, "disagree": 0, "too_close_to_tell": 2}}, "HSE06 against r²SCAN": {"on_each_member's_sign": {"agree": 2, "disagree": 0, "too_close_to_tell": 2}, "on_each_pair's_order": {"agree": 4, "disagree": 0, "too_close_to_tell": 2}, "mean_difference": 0.0175, "mean_absolute_difference_as_percent_of_the_mean_size": 14.6, "mean_absolute_difference_in_changes_between_members_as_percent_of_their_mean_size": 9.0}, "PBEsol against r²SCAN": {"on_each_member's_sign": {"agree": 2, "disagree": 0, "too_close_to_tell": 2}, "on_each_pair's_order": {"agree": 4, "disagree": 0, "too_close_to_tell": 2}, "mean_difference": -0.0075, "mean_absolute_difference_as_percent_of_the_mean_size": 6.3, "mean_absolute_difference_in_changes_between_members_as_percent_of_their_mean_size": 7.0}}}, {"quantity": "O 1s binding energy from the clean face's vacuum level, in eV", "methods_and_checks": ["Plane-wave PAW DFT in VASP 6.6.1, as the difference of total energies with and without a core hole, corrected on a surface for the hole's periodic images. Each functional takes the same structure, which r²SCAN+rVV10 in our DFT code relaxed, mostly from a learned potential's proposal. Each element's binding energies are tied to one measured line, so the functionals' agreement on their size shows little, and it's their changes between members that test them. The runs have a frozen core, and on our test molecules r²SCAN's 2p shifts of Al, Si, P and S were on average 6 to 7% larger than all-electron PySCF's, by up to 0.6 eV, and some metals' were off by as large a share or more. A small shift whose initial- and final-state parts nearly cancel can be off by a larger one. A member with unlike atoms of an element gives the sort that its note names. Unless the quantity names an element, that atom can be of another element from one member to the next, as the one that binds comes first. Outside metals each face has its own zero, its vacuum level, so a change of binding energy between faces includes that of their potentials, and spectra wouldn't show it as it stands. Members can differ in their site and coverage, and their own records have the known errors."], "members": [{"member": "BuOH", "note": "1s of O in BuOH, bonded to H and C, and to Zr of the surface; its sort is unchecked against measurements", "r²SCAN": 537.13, "HSE06": 537.12, "PBEsol": 537.18}, {"member": "BuPO3H2", "note": "1s of O in BuPO3H2, bonded to P, and to Zr of the surface; its own record has a doubt; its sort is unchecked against measurements", "r²SCAN": 536.09, "HSE06": 536.09, "PBEsol": 536.13}], "agreement": {"margin": 0.1, "all methods": {"on_each_member's_sign": {"agree": 2, "disagree": 0}, "on_each_pair's_order": {"agree": 1, "disagree": 0}}, "HSE06 against r²SCAN": {"on_each_member's_sign": {"agree": 2, "disagree": 0}, "on_each_pair's_order": {"agree": 1, "disagree": 0}, "mean_difference": -0.005, "mean_absolute_difference_as_percent_of_the_mean_size": 0.0, "mean_absolute_difference_in_changes_between_members_as_percent_of_their_mean_size": 1.0}, "PBEsol against r²SCAN": {"on_each_member's_sign": {"agree": 2, "disagree": 0}, "on_each_pair's_order": {"agree": 1, "disagree": 0}, "mean_difference": 0.045, "mean_absolute_difference_as_percent_of_the_mean_size": 0.0, "mean_absolute_difference_in_changes_between_members_as_percent_of_their_mean_size": 1.0}}}]}